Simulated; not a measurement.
{"material": "amorphous Zr₅₀Ti₃₃Bi₁₇ oxide", "nominal_atomic_percent": {"Bi": 5.83, "O": 65.69, "Ti": 11.32, "Zr": 17.15}, "how_its_cells_were_made": "The learned potential PET-MAD-S 1.6 cooled 6 melts of about 100 atoms (starting temperature 3500 to 4200 K) at 78 to 250 K/ps, with its pressure corrected to DFT's, to 45% of their starting temperature, and then to 300 K in a few ps. VASP, in r²SCAN+rVV10 without spin, then relaxed each glass's atoms and volume at 0 K. Springs kept the hot anions from pairing. So fast a quench leaves more disorder than a real glass has, and the composition may really crystallise or unmix.", "cell": "Number 5 of 6. One cell's values scatter about the glass's.", "atoms_in_the_cell": {"Bi": 6, "O": 65, "Ti": 11, "Zr": 17}, "structure": {"method": "A learned potential's quench, last relaxed in r²SCAN+rVV10 by our DFT code.", "cubic_cell_side_angstrom": 10.794, "positions_angstrom": {"Bi": [[0.48, 3.74, 1.27], [7.22, 5.47, 6.17], [3.24, 1.38, 3.46], [3.14, 10.24, 8.49], [1.5, 5.9, 9.12], [7.93, 5.8, 1.02]], "O": [[9.15, 5.66, 7.86], [9.71, 5.38, 2.65], [1.95, 6.94, 0.18], [7.63, 3.98, 9.3], [5.18, 0.87, 4.65], [10.1, 4.73, 10.37], [5.56, 3.68, 6.16], [9.56, 2.62, 3.09], [1.97, 9.2, 6.87], [4.46, 5.01, 9.66], [1.9, 5.17, 2.4], [0.84, 10.2, 9.88], [2.06, 9.71, 1.31], [9.79, 10.77, 7.41], [0.25, 3.89, 7.57], [7.51, 1.75, 5.28], [9.12, 8.18, 3.37], [6.96, 10.1, 5.82], [5.27, 2.72, 8.47], [0.9, 6.41, 6.88], [9.32, 2.26, 8.32], [1.94, 7.29, 4.35], [6.87, 7.3, 2.06], [2.41, 4.04, 0.16], [0.01, 7.55, 9.27], [1.85, 0.86, 7.26], [8.93, 9.52, 9.8], [7.93, 8.14, 7.26], [0.72, 7.84, 2.27], [9.31, 10.71, 4.8], [3.47, 5.5, 5.9], [4.3, 6.04, 3.07], [3.27, 6.86, 8.24], [2.77, 3.5, 7.9], [2.31, 2.92, 5.18], [5.89, 1.93, 10.69], [10.47, 8.48, 5.58], [0.54, 4.92, 4.7], [3.87, 9.0, 3.11], [6.62, 10.03, 0.76], [0.23, 1.86, 10.58], [9.08, 3.66, 5.8], [9.2, 6.19, 5.21], [4.64, 7.19, 0.37], [3.51, 1.71, 1.34], [9.2, 7.52, 0.62], [5.13, 4.2, 1.19], [4.42, 8.2, 5.59], [6.23, 1.89, 2.58], [7.14, 6.77, 9.91], [4.08, 3.4, 3.58], [8.17, 0.39, 2.49], [4.74, 10.71, 7.18], [7.27, 1.22, 7.73], [3.04, 1.3, 9.71], [6.73, 7.36, 5.11], [10.13, 10.05, 1.48], [8.26, 1.35, 10.54], [7.24, 4.44, 3.54], [1.17, 10.27, 4.0], [10.79, 1.67, 5.75], [1.11, 1.59, 2.33], [6.78, 9.41, 3.46], [5.29, 8.65, 8.81], [5.73, 6.32, 7.56]], "Ti": [[9.45, 4.09, 8.84], [1.57, 2.61, 6.81], [6.87, 0.4, 4.1], [9.06, 4.1, 3.93], [6.97, 0.92, 1.02], [7.08, 2.28, 9.24], [5.71, 3.62, 2.78], [10.46, 5.22, 6.37], [9.06, 1.62, 6.41], [2.09, 8.93, 3.03], [5.26, 6.95, 9.5]], "Zr": [[10.21, 0.59, 3.05], [9.87, 0.48, 9.45], [5.4, 7.74, 3.54], [5.71, 1.63, 6.55], [8.14, 9.03, 1.76], [1.81, 0.78, 0.48], [8.78, 7.7, 9.04], [0.47, 10.33, 6.06], [2.66, 4.82, 4.22], [4.11, 2.92, 10.32], [5.86, 8.74, 6.88], [10.7, 6.88, 3.84], [8.48, 8.71, 5.24], [4.41, 4.64, 7.56], [3.48, 5.71, 1.08], [0.44, 8.49, 0.32], [2.67, 7.41, 6.31]]}}, "density": {"method": "The volume that VASP's r²SCAN+rVV10 gave after the learned potential's quench.", "known_error": "It was 4% from the measured density (root mean square) in 45 oxide glasses and dense films.", "g_per_cm3": 5.77}, "thermal_conductivity": {"method": "Calculated by the harmonic theory of Allen and Feldman, in r²SCAN+rVV10 without spin, by our plane-wave PAW DFT code. That relaxed the cell's atoms again at its volume, to 0.003 eV/Å, and found its force constants by perturbation theory, at 500 eV and Γ. They were interpolated to 4×4×4 wavevectors, with the long-ranged forces of the Born charges. A mode's diffusivity sums its couplings to the others by the heat flux, and we gave that sum's delta function a Gaussian's standard deviation of 1.1 meV, which is four spacings of the lower half of the modes. The modes have Bose–Einstein statistics, and the structure is frozen at every temperature. Anharmonicity, the long free paths of sound waves, any electrons' heat and a film's interfaces are left out.", "known_error": "It usually reads low, and it failed its check on films. For about 55 bulk oxide glasses at room temperature, it gave a median 0.8 of the measured value, and 0.65 to 1.1 for eight in ten. About a quarter of those were measured as diffusivities, which we multiplied by our own heat capacities. For 19 oxide and nitride films the median was 0.8 too, but that range was 0.5 to 1.6, and it predicted the changes between one laboratory's films no better than assuming none. In–Zn and In–Ga–Zn oxides read 0.45 to 0.75, and no oxide of Hf or Zr could be checked. Other temperatures are nearly unchecked, and the cold values can be much lower still, as Si₃N₄'s was at 100 K.", "at_300_k_w_per_m_k": 0.927, "along_x_y_and_z_at_300_k_w_per_m_k": [0.956, 0.872, 0.952], "by_temperature_w_per_m_k": {"100 K": 0.435, "150 K": 0.623, "200 K": 0.76, "250 K": 0.858, "300 K": 0.927, "400 K": 1.01, "500 K": 1.06, "600 K": 1.09}}, "dielectric_response": {"method": "Perturbation theory in r²SCAN+rVV10 by our DFT code, on a shifted 2×2×2 mesh, with the ions' part from the harmonic modes at Γ. One soft mode can dominate that part in a cell.", "known_error": "These weren't themselves checked against measurements. In 356 oxide cells both constants were a median 2% above those of a method in VASP, whose static constant erred by about 25% against measured oxides. That one was 1.6 to 1.8 times too high for five of nine films with much La or Zr, and only 0.4 to 0.6 of the four highest measured constants, those of Nb₂O₅, SrTa₂O₆, LaLuO₃ and a bismuth borate.", "electronic_dielectric_constant": 5.14, "static_dielectric_constant": 30.0, "mean_born_charges_e": {"Bi": 4.58, "O": -2.64, "Ti": 4.81, "Zr": 5.36}}, "notes_on_the_results": {"remarks": ["1 of the 6 melts showed Bragg peaks at first, and ended amorphous only when cooled again, faster."]}, "run_times": ["r²SCAN+rVV10 relaxation, perturbation theory with a field and Allen–Feldman sums in our DFT code (99 atoms): 598 s on 16 vCPUs (AMD EPYC)."]}